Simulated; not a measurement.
{"formula": "C18H38FeN14Ni", "space_group": "P-1", "property": "orbital make-up of the electronic states", "method": {"name": "r²SCAN+rVV10, with Löwdin's projections of the states", "program": "our DFT code", "known_error": "In our tests on 61 crystals, our DFT code and VASP agreed within 0.05 eV on a centre and 1 point on a share nine times in ten, but another choice of orbitals often changes a share by 10 to 60% of itself, and typically moves a centre by 0.1 eV, or by 0.3 for an early metal's d and 0.7 for a metal's p."}, "notes": ["Our DFT code projects the states on free atoms' orbitals, made orthogonal by Löwdin's method, and our own script averages over energy, so counts and shares are approximate.", "A shell's centre is the mean energy of the middle 80% of its filled states, over all its element's atoms, and its marks are the means around their 10% and 90% points. Its count includes its share of the bonds, so a formally empty shell has one too.", "Energies are from the valence-band top, and states are counted down to −12 eV. A shell may have gaps between its marks, so its centre is a mean and needn't be a level. Weight in a distant band can pull a mark far out, and the centre too.", "The shares of the highest filled and the lowest empty state are means over any states that are degenerate with them. Those within 0.3 eV can differ, since a flatter band nearby can outweigh that state.", "The rest of the states lies in shells that aren't named, such as most elements' outer s, or in no orbital, as between the atoms. Most metals' empty p shells aren't projected on, so their neighbours' counts and shares take in part of that weight.", "The remaining notes are on the crystal's structure and ground state.", "Without a U, the gap in r²SCAN+rVV10 of a compound with moments on an open d shell can be several times too narrow.", "r²SCAN+rVV10 can choose the wrong magnetic order, or give one to a crystal that really has none."], "caution": "Some of these results are doubtful; see the notes after them.", "structure": {"cell": {"a": 8.593, "b": 8.748, "c": 9.27, "alpha": 91.85, "beta": 100.11, "gamma": 119.96}, "sites": [["Ni", "1a", 0, 0, 0], ["Fe", "1g", 0, 0.5, 0.5], ["C", "2i", 0.1289, 0.4341, 0.6446], ["C", "2i", 0.1567, 0.7402, 0.5824], ["C", "2i", 0.1553, 0.5198, 0.3731], ["C", "2i", 0.159, 0.7733, 0.0361], ["C", "2i", 0.225, 0.1267, 0.3162], ["C", "2i", 0.2576, 0.906, 0.1778], ["C", "2i", 0.3827, 0.1691, 0.957], ["C", "2i", 0.3898, 0.2142, 0.1184], ["C", "2i", 0.4092, 0.2214, 0.4278], ["N", "2i", 0.0281, 0.2566, 0.011], ["N", "2i", 0.1932, 0.0874, 0.867], ["N", "2i", 0.2097, 0.3917, 0.7338], ["N", "2i", 0.2379, 0.0656, 0.1708], ["N", "2i", 0.2535, 0.8898, 0.6355], ["N", "2i", 0.2501, 0.5288, 0.2926], ["N", "2i", 0.3835, 0.2368, 0.5803], ["H", "2i", 0.0919, 0.3382, 0.1102], ["H", "2i", 0.1031, 0.3252, 0.9368], ["H", "2i", 0.1256, 0.0098, 0.3581], ["H", "2i", 0.158, 0.651, 0.0598], ["H", "2i", 0.1736, -0.0082, 0.7879], ["H", "2i", 0.1831, 0.1832, 0.8125], ["H", "2i", 0.1725, 0.2172, 0.3009], ["H", "2i", 0.1948, 0.8381, 0.2669], ["H", "2i", 0.2288, 0.8189, 0.9451], ["H", "2i", 0.3019, 0.289, 0.5932], ["H", "2i", 0.3285, 0.1097, 0.6137], ["H", "2i", 0.3749, 0.3304, 0.1333], ["H", "2i", 0.4032, 0.9456, 0.2074], ["H", "2i", 0.4311, 0.0763, 0.9459], ["H", "2i", 0.4782, 0.2912, 0.9177], ["H", "2i", 0.4821, 0.1489, 0.4277], ["H", "2i", 0.4994, 0.3552, 0.4041], ["H", "2i", 0.5142, 0.3226, 0.6486], ["H", "2i", 0.4753, 0.7509, 0.815]], "relaxed_in": "r²SCAN+rVV10", "starting_structure": "a measured one from the Crystallography Open Database"}, "values": {"filled_shells": {"Ni 3d": {"electrons_per_atom": 8.4, "centre_eV": -1.65, "lower_mark_eV": -4.3, "upper_mark_eV": -0.5}, "Fe 3d": {"electrons_per_atom": 6.8, "centre_eV": -1.75, "lower_mark_eV": -5.7, "upper_mark_eV": -0.5}, "C 2p": {"electrons_per_atom": 2.7, "centre_eV": -5.7, "lower_mark_eV": -9.1, "upper_mark_eV": -3.1}, "N 2p": {"electrons_per_atom": 3.8, "centre_eV": -5.22, "lower_mark_eV": -9.4, "upper_mark_eV": -2.2}, "H 1s": {"electrons_per_atom": 0.6, "centre_eV": -6.71, "lower_mark_eV": -10.3, "upper_mark_eV": -3.7}}, "shares_within_0.3_eV_of_the_valence_band_top_percent": {"N 2p": 45, "Ni 3d": 37, "H 1s": 4, "C 2p": 4, "Fe 3d": 2, "the rest": 8}, "shares_within_0.3_eV_of_the_conduction_band_bottom_percent": {"Ni 3d": 75, "N 2p": 15, "H 1s": 2, "C 2p": 2, "the rest": 6}, "shares_of_the_highest_filled_state_percent": {"N 2p": 46, "Ni 3d": 39, "C 2p": 3, "H 1s": 3, "the rest": 9}, "shares_of_the_lowest_empty_state_percent": {"Ni 3d": 76, "N 2p": 14, "H 1s": 2, "C 2p": 2, "the rest": 5}, "other_spins_edge_below_the_valence_band_top_eV": 0.44, "other_spins_edge_above_the_conduction_band_bottom_eV": 1.31, "top_and_bottom_have_opposite_spins": true}, "ground_state": {"method": "r²SCAN+rVV10", "program": "our DFT code", "energy_above_hull_meV_per_atom": 139, "magnetic_order": "ferromagnetic", "kind_of_order_is_decided_in_this_method": false}, "notes_on_the_results": {"notes": ["What a shell has below the lowest energy that is counted, as in the 2s bands of N, O and F, is left out, so its count can be short. That limit may run through a band here, so the marks and centres of H 1s may depend on it.", "The remaining notes are on the crystal's structure and ground state.", "The magnetic order is undecided, since the lowest states are too close to rank with confidence. The spins lie 8.6 Å or more apart and hardly couple, so they would be paramagnetic at all but the lowest temperatures.", "The gap depends on the order: in r²SCAN+rVV10 and on the same k-points, another state, with opposed spins and no net moment, has a gap that is 0.05 eV wider."]}, "run_times": {"this_property": ["Our DFT code, r²SCAN+rVV10 single point with density of states (72 atoms, 48 k-points, 384-point k-mesh for the density of states, spin-polarised): 6.2 min on 16 vCPUs (AMD EPYC)."]}}